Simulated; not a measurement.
{"formula": "YNiAl4Ge2", "space_group": "R-3m", "property": "phonon-limited electrical resistivity", "method": {"name": "Harmonic phonons and their coupling to the electrons by linear response in r²SCAN, without spin–orbit coupling, and then the Boltzmann equation, whose result our own script scales to the converged plasma energy", "program": "dft", "known_error": "In our tests it gave 0.35 to 1.6 times the measured resistivities of 37 compounds, and typically 0.85 times."}, "notes": ["The mesh of phonons stands for a supercell 14 Å wide. The electrons' smearing of 0.4 eV, with which the phonons were calculated, can hide a weak charge-density wave. For the sums over the Fermi surface, the phonons and their coupling were interpolated onto a much denser mesh.", "The resistivity that is given without an axis is the inverse of the conductivity's mean over directions, the mean free path is a mean too, and the plasma energy a root mean square.", "The wire is a square one along the best of three directions at right angles, whose walls scatter every electron diffusely. Wires in other directions may differ: in our two tests on cubic metals, they gave up to 7% more in NiAl, and about twice as much in ReO₃.", "In our tests on 20 superconductors, λ in r²SCAN was typically 1.5 times the value inferred from experiment."], "caution": "Some of these results are doubtful; see the notes after them.", "structure": {"cell": {"a": 4.07, "c": 30.852}, "sites": [["Y", "3a", 0, 0, 0], ["Ni", "3b", 0, 0, 0.5], ["Al", "6c", 0, 0, 0.189], ["Al", "6c", 0, 0, 0.423], ["Ge", "6c", 0, 0, 0.2764]], "relaxed_in": "r²SCAN", "starting_structure": "a calculated one from the Open Quantum Materials Database"}, "values": {"resistivity_300K_microohm_cm": 15, "resistivity_by_axis_300K_microohm_cm": {"a": 13, "c": 25}, "resistivity_rise_300K_percent_per_K": 0.4, "resistivity_77K_microohm_cm": 1.4, "resistivity_of_8nm_wire_along_best_of_three_axes_300K_microohm_cm": 35, "current_weighted_mean_free_path_300K_nm": 24, "drude_lifetime_300K_fs": 27, "electronic_thermal_conductivity_by_wiedemann_franz_300K_W_per_m_K": 48, "plasma_energy_eV": 3.5, "plasma_energy_by_axis_eV": {"a": 3.8, "c": 2.7}, "root_mean_square_fermi_speed_1e6_m_per_s": 0.75, "states_of_both_spins_at_fermi_level_per_eV_per_atom": 0.15, "electron_phonon_coupling_lambda": 0.18, "transport_electron_phonon_coupling": 0.17, "phonon_energy_below_which_half_of_the_transport_coupling_lies_meV": 27, "phonon_energy_below_which_half_of_the_resistivity_at_77K_lies_meV": 20}, "ground_state": {"method": "r²SCAN", "program": "dft", "energy_above_hull_meV_per_atom": 0, "magnetic_order": "none"}, "notes_on_the_results": {"notes": ["In μΩ cm, the resistivity is 1207 times the transport coupling, λ_tr, over the square of the plasma energy in eV, times 0.90 for how fully 300 K excites the phonons, and times 0.99 for the rest: the current favours the states that scatter least, and the bands change within kT of the Fermi level. The rise with temperature and the value at 77 K are by Ziman's formula, which at 77 K lay 10 to 80% above the full Boltzmann equation in our tests.", "The mean free path isn't scaled to the converged plasma energy, and its convergence with the mesh for the Fermi surface wasn't checked. With an eighth of the points on the mesh for the Fermi surface, the resistivity comes out 1% lower, and the wire's differs by under 1%. The full mesh's density of states is within 3% of the converged one. The phonons' own mesh wasn't refined. At q = (0, 0, 1.5) and q = (0.5, 0, 0.5) in the reciprocal axes of the cell that is given, where a distortion would double the primitive cell, the phonons are merely interpolated, so an instability there could be missed."]}, "run_times": {"this_property": ["r²SCAN single point, 2 runs (8 atoms): 6 s (100 k-points) and 10 s (722 k-points) on 4 vCPUs (AMD EPYC).", "r²SCAN relaxation (8 atoms, 338 k-points, 4 steps): 8 s on 16 vCPUs (AMD EPYC).", "r²SCAN DFPT electron–phonon coupling with its ground state, Boltzmann resistivity and Eliashberg equations (8 atoms, 128 k-points, 16-point q-mesh, 3,456-point fine k- and q-mesh): 8.4 min on 60 vCPUs (Intel Xeon).", "Together these used 8.5 vCPU-hours."]}}